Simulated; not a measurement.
{"material": "PdSb₂ on 3C-SiC(001)", "family": "contacts to silicon carbide", "design": {"semiconductor": "3C-SiC", "face": "(001)", "contact": "PdSb2"}, "name": "PdSb₂ on 3C-SiC(001)", "semiconductor": "3C-SiC", "semiconductor_face": "(001)", "contact": "PdSb2", "contact_structure": "relaxed from COD 9012347", "contact_space_group": "Pa-3", "spin": "none, so any magnetic order is left out", "terminating_element": null, "segregated_element": null, "method": "Periodic cells of alternating semiconductor and contact, each with two interfaces and its own orientation of the contact, which takes the strain. The learned potential PET-MAD chose each cell's endings and arrangement. Our DFT code then relaxed all but the semiconductor's middle in r²SCAN (PAW, 480 eV). That build's own runs of the bulk crystals set its energies and levels against tables of the crystals' lattices, energies of formation and HSE06 band edges. Those tables and the comparison with measurements were made beforehand, with older builds of our DFT code. The potential searched cell 1 twice, on slabs with 6 and with 12 Å of the contact, and the first structure was kept unless the second was over 0.02 J/m² lower by that potential. A barrier joins r²SCAN's Fermi level to the bulk's HSE06 band edges through the electrostatic potential in that middle, with spin–orbit coupling in the valence edge. It and the interface energy are means of the cell's two interfaces. The interface energy is against the bulk semiconductor and the strained contact, whose strain energy is the learned potential's, at the chemical potentials given, which are in the middle of any range that is left free, and against the pure element for any added atoms. That with no reservoir has each cell at the potentials that favour it least, of those that the two crystals allow. A relaxation has settled once its forces are under 0.12 eV/Å and the next step promises under 0.03 eV, or once they are under 0.35 eV/Å and two steps have gained under 0.03 eV.", "check_against_measurements": {"summary": "This method failed its comparison with measurements on such contacts. Against 8 published barriers of cleanly laid or reacted contacts on bare 6H-SiC, it was 0.39 eV off (root mean square), and 0.18 eV too high on average. Seven more, on oxygen-covered 3C-SiC, were 0.71 eV too low. Over all 15, the difference between two contacts was 0.51 eV off, which is worse than the 0.41 eV of predicting none, and had the right sign in only 12 of 23 pairs that differ by 0.2 eV or more. Most compounds, and interface energies, are unchecked. The calculated gaps are 0.11 to 0.14 eV under the measured ones in Hara's thesis (Kyoto University). So these values are this method's, and aren't known to be a real contact's.", "properties": {}}, "notes": ["every interface is clean and at 0 K; the search lets the outer 3 to 4 Å of each crystal mix, which for a reactive metal can take up most or all of the contact, as that may be only 11 Å thick", "the search is short and can miss the lowest arrangement, and the barriers have no image lowering or band bending", "the k-mesh is shifted to leave out the zone's centre, so states at a band's very edge aren't sampled; a negative barrier means that the Fermi level lies in the band, and its size is rough", "VASP supplied the band edges' small steps from the k-mesh to the true extrema, and the spin–orbit shift"], "electron_barrier_eV": 0.59, "hole_barrier_eV": 1.63, "hse06_band_gap_eV": 2.22, "interface_energy_J_per_m2": 1.26, "interface_energy_with_no_reservoir_J_per_m2": 2.04, "values_are": "means over the cells", "cells_without_a_result": 0, "barrier_standard_error_eV": 0.23, "barrier_standard_error_is": "from these cells' scatter", "chemical_potentials_against_the_elements_eV": {"Si": -0.36, "C": -0.36, "Pd": -0.52, "Sb": -0.26}, "cells": [{"contact_face": "(100)", "contact_strains_percent": [5.5, 5.5], "area_angstrom2": 47.4, "formula": "C50Pd14Sb20Si55", "electron_barrier_eV": 0.36, "hole_barrier_eV": 1.86, "interface_energy_J_per_m2": 1.17, "k_mesh": [4, 4, 1], "largest_force_eV_per_angstrom": 0.055, "relaxation_settled": true, "thickest_mixed_layer_angstrom": 0.0, "contact_atoms": 34, "contact_atoms_over_3.6_angstrom_from_the_semiconductors": 24, "structure_from_the_learned_potential": {"lattice_angstrom": [[3.079, 6.157, 0.0], [-6.157, 3.079, 0.0], [3.017, -1.609, 40.402]], "species": ["Pd", "Pd", "Sb", "Sb", "Sb", "Sb", "Pd", "Pd", "Pd", "Si", "Si", "Si", "Si", "Si", "C", "C", "C", "C", "C", "Si", "Si", "Si", "Si", "Si", "C", "C", "C", "C", "C", "Si", "Si", "Si", "Si", "Si", "C", "C", "C", "C", "C", "Si", "Si", "Si", "Si", "Si", "C", "C", "C", "C", "C", "Si", "Si", "Si", "Si", "Si", "C", "C", "C", "C", "C", "Si", "Si", "Si", "Si", "Si", "C", "C", "C", "C", "C", "Si", "Si", "Si", "Si", "Si", "C", "C", "C", "C", "C", "Si", "Si", "Si", "Si", "Si", "C", "C", "C", "C", "C", "Si", "Si", "Si", "Si", "Si", "C", "C", "C", "C", "C", "Si", "Si", "Si", "Si", "Si", "C", "C", "C", "C", "C", "Si", "Si", "Si", "Si", "Si", "Pd", "Pd", "Pd", "Sb", "Sb", "Sb", "Sb", "Pd", "Pd", "Sb", "Sb", "Sb", "Sb", "Pd", "Pd", "Sb", "Sb", "Sb", "Sb", "Pd", "Pd", "Sb", "Sb", "Sb", "Sb"], "cartesian_positions_angstrom": [[-6.049, 3.324, -15.023], [-1.416, 4.811, -15.023], [1.273, 4.596, -14.509], [-1.25, 7.434, -14.458], [-2.868, 4.319, -12.469], [-0.101, 1.636, -12.387], [-3.093, 7.876, -12.217], [0.001, 4.541, -12.184], [-3.111, 1.569, -12.123], [1.551, 4.638, -10.406], [-1.587, 7.708, -10.392], [-4.58, 4.617, -10.351], [-1.405, 4.62, -10.302], [-1.683, 1.537, -10.29], [-4.604, 6.169, -9.294], [-4.624, 3.084, -9.271], [-1.546, 6.174, -9.268], [1.533, 6.149, -9.253], [-1.537, 3.082, -9.24], [-3.077, 6.163, -8.177], [0.014, 3.076, -8.172], [3.073, 6.161, -8.172], [-0.006, 6.162, -8.162], [-3.086, 3.088, -8.162], [0.001, 4.617, -7.088], [-3.079, 7.699, -7.089], [0.005, 1.541, -7.088], [-3.081, 4.626, -7.086], [-3.083, 1.546, -7.083], [-1.539, 4.618, -5.99], [-1.538, 1.542, -5.99], [1.54, 4.62, -5.989], [-1.542, 7.698, -5.987], [-4.618, 4.621, -5.987], [-4.618, 3.081, -4.903], [1.539, 3.081, -4.903], [1.539, 6.16, -4.905], [-1.54, 3.08, -4.904], [-1.54, 6.158, -4.904], [0.0, 6.157, -3.81], [-3.079, 3.079, -3.81], [-3.079, 6.157, -3.81], [0.0, 0.0, -3.81], [-0.0, 3.079, -3.81], [-3.079, 1.539, -2.721], [-3.079, 4.618, -2.721], [-3.079, 7.696, -2.721], [-0.0, 1.539, -2.721], [-0.0, 4.618, -2.721], [1.539, 4.618, -1.633], [-1.539, 1.539, -1.633], [-1.539, 4.618, -1.633], [-1.539, 7.696, -1.633], [-4.618, 4.618, -1.633], [1.539, 6.157, -0.544], [-1.539, 3.079, -0.544], [-1.539, 6.157, -0.544], [-4.618, 3.079, -0.544], [1.539, 3.079, -0.544], [-3.079, 6.157, 0.544], [0.0, 0.0, 0.544], [0.0, 3.079, 0.544], [-0.0, 6.157, 0.544], [-3.079, 3.079, 0.544], [-3.079, 7.696, 1.633], [-0.0, 1.539, 1.633], [-0.0, 4.618, 1.633], [-3.079, 1.539, 1.633], [-3.079, 4.618, 1.633], [-1.539, 4.618, 2.721], [-1.539, 7.696, 2.721], [-4.618, 4.618, 2.721], [1.539, 4.618, 2.721], [-1.539, 1.539, 2.721], [-1.539, 6.157, 3.81], [-4.618, 3.079, 3.81], [1.539, 3.079, 3.81], [1.539, 6.157, 3.81], [-1.539, 3.079, 3.81], [0.0, 3.076, 4.897], [0.0, 6.154, 4.896], [-3.078, 3.076, 4.897], [-3.078, 6.155, 4.897], [0.001, -0.002, 4.896], [-0.001, 1.536, 5.991], [-0.0, 7.693, 5.99], [-3.076, 4.616, 5.991], [0.002, 4.615, 5.991], [-3.079, 7.694, 5.991], [-4.617, 4.614, 7.073], [-1.541, 1.534, 7.076], [-1.536, 4.617, 7.076], [1.54, 4.616, 7.078], [-1.54, 7.691, 7.076], [-1.539, 3.074, 8.168], [-4.608, 6.154, 8.172], [-4.626, 3.073, 8.17], [1.53, 6.155, 8.18], [-1.529, 6.154, 8.181], [-3.084, 3.071, 9.243], [0.008, 3.071, 9.243], [-0.011, 0.003, 9.258], [-3.066, 6.143, 9.26], [0.001, 6.156, 9.284], [-3.078, 4.598, 10.341], [-3.074, 7.692, 10.345], [-0.003, 1.542, 10.346], [0.008, 4.611, 10.363], [-3.083, 1.54, 10.381], [-1.54, 4.427, 11.414], [1.556, 4.478, 11.42], [-1.551, 7.844, 11.439], [-1.528, 1.728, 11.438], [-4.618, 4.571, 11.444], [-4.624, 6.088, 13.21], [-4.708, 3.103, 13.293], [-1.538, 3.108, 13.394], [-1.805, 6.085, 13.469], [1.686, 6.158, 13.469], [0.287, 2.769, 15.552], [-3.361, 2.962, 15.589], [-6.066, 3.214, 16.112], [-1.468, 4.788, 16.154], [-3.335, 6.735, 16.776], [0.488, 6.594, 16.83], [-1.046, 3.547, 18.552], [-4.845, 3.628, 18.521], [-4.518, 6.31, 19.19], [-2.979, 1.678, 19.215], [-1.849, 6.007, 19.883], [1.956, 5.878, 19.89], [0.41, 2.797, 21.602], [-3.392, 2.931, 21.618], [-1.44, 4.758, 22.29], [-6.062, 3.229, 22.308], [-3.303, 6.707, 22.956], [0.49, 6.635, 22.961], [-1.072, 3.527, 24.683], [-4.918, 3.637, 24.744]]}, "structure_relaxed_in_r2scan": {"lattice_angstrom": [[3.079, 6.157, 0.0], [-6.157, 3.079, 0.0], [2.942, -1.61, 40.651]], "species": ["Pd", "Pd", "Sb", "Sb", "Sb", "Sb", "Pd", "Pd", "Pd", "Si", "Si", "Si", "Si", "Si", "C", "C", "C", "C", "C", "Si", "Si", "Si", "Si", "Si", "C", "C", "C", "C", "C", "Si", "Si", "Si", "Si", "Si", "C", "C", "C", "C", "C", "Si", "Si", "Si", "Si", "Si", "C", "C", "C", "C", "C", "Si", "Si", "Si", "Si", "Si", "C", "C", "C", "C", "C", "Si", "Si", "Si", "Si", "Si", "C", "C", "C", "C", "C", "Si", "Si", "Si", "Si", "Si", "C", "C", "C", "C", "C", "Si", "Si", "Si", "Si", "Si", "C", "C", "C", "C", "C", "Si", "Si", "Si", "Si", "Si", "C", "C", "C", "C", "C", "Si", "Si", "Si", "Si", "Si", "C", "C", "C", "C", "C", "Si", "Si", "Si", "Si", "Si", "Pd", "Pd", "Pd", "Sb", "Sb", "Sb", "Sb", "Pd", "Pd", "Sb", "Sb", "Sb", "Sb", "Pd", "Pd", "Sb", "Sb", "Sb", "Sb", "Pd", "Pd", "Sb", "Sb", "Sb", "Sb"], "cartesian_positions_angstrom": [[-6.029, 3.352, -15.117], [-1.39, 4.859, -15.116], [1.295, 4.617, -14.501], [-1.227, 7.493, -14.502], [-2.856, 4.362, -12.493], [-0.119, 1.613, -12.386], [-3.082, 7.803, -12.222], [-0.002, 4.553, -12.189], [-3.156, 1.564, -12.138], [1.561, 4.637, -10.404], [-1.568, 7.69, -10.367], [-4.573, 4.613, -10.343], [-1.4, 4.623, -10.295], [-1.746, 1.525, -10.29], [-4.605, 6.161, -9.29], [-4.621, 3.084, -9.266], [-1.55, 6.162, -9.244], [1.534, 6.144, -9.248], [-1.539, 3.075, -9.242], [-3.08, 6.154, -8.169], [0.01, 3.065, -8.175], [3.072, 6.164, -8.175], [-0.003, 6.154, -8.16], [-3.085, 3.088, -8.161], [0.002, 4.609, -7.082], [-3.079, 7.698, -7.085], [0.003, 1.537, -7.078], [-3.084, 4.621, -7.073], [-3.082, 1.542, -7.078], [-1.539, 4.615, -5.989], [-1.54, 1.541, -5.989], [1.541, 4.618, -5.99], [-1.542, 7.696, -5.989], [-4.62, 4.617, -5.983], [-4.619, 3.077, -4.899], [1.539, 3.079, -4.899], [1.539, 6.157, -4.902], [-1.54, 3.078, -4.899], [-1.539, 6.155, -4.901], [0.0, 6.157, -3.81], [-3.079, 3.079, -3.81], [-3.079, 6.157, -3.81], [0.0, 0.0, -3.81], [0.0, 3.079, -3.81], [-3.079, 1.539, -2.721], [-3.079, 4.618, -2.721], [-3.079, 7.696, -2.721], [0.0, 1.539, -2.721], [0.0, 4.618, -2.721], [1.539, 4.618, -1.633], [-1.539, 1.539, -1.633], [-1.539, 4.618, -1.633], [-1.539, 7.696, -1.633], [-4.618, 4.618, -1.633], [1.539, 6.157, -0.544], [-1.539, 3.079, -0.544], [-1.539, 6.157, -0.544], [-4.618, 3.079, -0.544], [1.539, 3.079, -0.544], [-3.079, 6.157, 0.544], [0.0, 0.0, 0.544], [0.0, 3.079, 0.544], [0.0, 6.157, 0.544], [-3.079, 3.079, 0.544], [-3.079, 7.696, 1.633], [0.0, 1.539, 1.633], [0.0, 4.618, 1.633], [-3.079, 1.539, 1.633], [-3.079, 4.618, 1.633], [-1.539, 4.618, 2.721], [-1.539, 7.696, 2.721], [-4.618, 4.618, 2.721], [1.539, 4.618, 2.721], [-1.539, 1.539, 2.721], [-1.539, 6.157, 3.81], [-4.618, 3.079, 3.81], [1.539, 3.079, 3.81], [1.539, 6.157, 3.81], [-1.539, 3.079, 3.81], [0.0, 3.079, 4.897], [0.0, 6.158, 4.897], [-3.078, 3.08, 4.897], [-3.079, 6.158, 4.898], [0.001, -0.0, 4.897], [-0.0, 1.539, 5.985], [-0.001, 7.697, 5.985], [-3.077, 4.619, 5.986], [0.003, 4.618, 5.985], [-3.078, 7.697, 5.987], [-4.617, 4.619, 7.07], [-1.54, 1.538, 7.071], [-1.535, 4.62, 7.072], [1.54, 4.62, 7.074], [-1.539, 7.695, 7.075], [-1.536, 3.078, 8.155], [-4.607, 6.158, 8.159], [-4.628, 3.079, 8.16], [1.531, 6.159, 8.168], [-1.526, 6.157, 8.169], [-3.083, 3.083, 9.233], [0.009, 3.074, 9.237], [-0.016, 0.011, 9.254], [-3.062, 6.15, 9.25], [0.004, 6.16, 9.278], [-3.078, 4.61, 10.322], [-3.074, 7.695, 10.332], [-0.001, 1.55, 10.334], [0.008, 4.61, 10.351], [-3.078, 1.552, 10.357], [-1.548, 4.443, 11.4], [1.555, 4.438, 11.404], [-1.548, 7.87, 11.402], [-1.529, 1.744, 11.424], [-4.612, 4.603, 11.437], [-4.582, 6.099, 13.218], [-4.739, 3.082, 13.26], [-1.578, 3.125, 13.36], [-1.579, 6.135, 13.45], [1.612, 6.151, 13.413], [0.156, 2.781, 15.508], [-3.455, 3.064, 15.57], [-6.204, 3.241, 16.119], [-1.536, 4.828, 16.207], [-3.489, 6.739, 16.75], [0.386, 6.695, 16.829], [-1.007, 3.506, 18.552], [-4.816, 3.558, 18.501], [-4.469, 6.256, 19.231], [-2.943, 1.616, 19.276], [-1.768, 5.894, 19.959], [2.071, 5.815, 19.97], [0.52, 2.775, 21.671], [-3.319, 2.847, 21.697], [-1.405, 4.722, 22.39], [-6.008, 3.199, 22.402], [-3.298, 6.666, 23.122], [0.514, 6.63, 23.124], [-1.139, 3.606, 24.859], [-5.0, 3.668, 24.864]]}}, {"contact_face": "(100)", "contact_strains_percent": [-5.6, -5.6], "area_angstrom2": 37.9, "formula": "C36Pd15Sb19Si40", "electron_barrier_eV": 0.82, "hole_barrier_eV": 1.4, "interface_energy_J_per_m2": 1.35, "rough_electron_barriers_at_the_semiconductors_upper_and_lower_faces_from_the_field_in_its_middle_eV": [0.53, 1.11], "k_mesh": [4, 4, 1], "largest_force_eV_per_angstrom": 0.087, "relaxation_settled": true, "thickest_mixed_layer_angstrom": 0.0, "contact_atoms": 34, "contact_atoms_over_3.6_angstrom_from_the_semiconductors": 26, "structure_from_the_learned_potential": {"lattice_angstrom": [[6.157, 0.0, 0.0], [0.0, 6.157, 0.0], [-2.17, 2.981, 40.88]], "species": ["Sb", "Sb", "Sb", "Sb", "Pd", "Pd", "Pd", "Pd", "Si", "Si", "Si", "Si", "C", "C", "C", "C", "Si", "Si", "Si", "Si", "C", "C", "C", "C", "Si", "Si", "Si", "Si", "C", "C", "C", "C", "Si", "Si", "Si", "Si", "C", "C", "C", "C", "Si", "Si", "Si", "Si", "C", "C", "C", "C", "Si", "Si", "Si", "Si", "C", "C", "C", "C", "Si", "Si", "Si", "Si", "C", "C", "C", "C", "Si", "Si", "Si", "Si", "C", "C", "C", "C", "Si", "Si", "Si", "Si", "C", "C", "C", "C", "Si", "Si", "Si", "Si", "Pd", "Pd", "Pd", "Sb", "Sb", "Sb", "Pd", "Pd", "Sb", "Sb", "Sb", "Sb", "Pd", "Pd", "Sb", "Sb", "Sb", "Sb", "Pd", "Pd", "Sb", "Sb", "Sb", "Sb", "Pd", "Pd"], "cartesian_positions_angstrom": [[4.031, 3.275, -15.272], [2.119, 0.204, -15.279], [4.807, 0.052, -13.873], [1.346, 3.136, -13.868], [3.091, 4.606, -12.182], [3.069, 1.533, -12.181], [0.028, 4.691, -12.101], [6.132, 1.603, -12.103], [1.571, 4.618, -10.365], [4.587, 1.538, -10.365], [4.609, 4.625, -10.368], [1.548, 1.547, -10.369], [1.546, 6.162, -9.267], [4.61, 3.083, -9.267], [4.61, 0.004, -9.257], [1.546, 3.083, -9.258], [6.157, 0.004, -8.179], [6.156, 3.082, -8.18], [3.077, 0.004, -8.166], [3.079, 3.083, -8.166], [0.001, 1.543, -7.088], [-0.001, 4.621, -7.087], [3.079, 1.544, -7.079], [3.078, 4.622, -7.079], [4.62, 1.541, -5.991], [1.538, 4.62, -5.991], [1.539, 1.541, -5.991], [4.618, 4.62, -5.99], [1.538, 0.002, -4.901], [1.538, 3.08, -4.901], [4.618, 0.002, -4.9], [4.618, 3.08, -4.901], [3.079, 3.079, -3.81], [3.079, 0.0, -3.81], [6.157, 3.079, -3.81], [6.157, 0.0, -3.81], [3.079, 4.618, -2.721], [3.079, 1.539, -2.721], [6.157, 4.618, -2.721], [6.157, 1.539, -2.721], [4.618, 1.539, -1.633], [4.618, 4.618, -1.633], [1.539, 1.539, -1.633], [1.539, 4.618, -1.633], [4.618, 3.079, -0.544], [4.618, 0.0, -0.544], [1.539, 3.079, -0.544], [1.539, 0.0, -0.544], [0.0, 0.0, 0.544], [0.0, 3.079, 0.544], [3.079, 0.0, 0.544], [3.079, 3.079, 0.544], [0.0, 1.539, 1.633], [0.0, 4.618, 1.633], [3.079, 1.539, 1.633], [3.079, 4.618, 1.633], [1.539, 4.618, 2.721], [1.539, 1.539, 2.721], [4.618, 4.618, 2.721], [4.618, 1.539, 2.721], [1.539, 0.0, 3.81], [1.539, 3.079, 3.81], [4.618, 0.0, 3.81], [4.618, 3.079, 3.81], [3.08, 3.072, 4.897], [3.08, 0.001, 4.895], [6.156, 3.076, 4.899], [6.156, -0.003, 4.899], [3.082, 4.617, 5.982], [6.156, 1.536, 5.995], [6.157, 4.614, 5.997], [3.08, 1.534, 5.999], [1.552, 4.616, 7.067], [4.608, 4.62, 7.076], [1.537, 1.529, 7.082], [4.622, 1.532, 7.087], [1.549, 3.072, 8.163], [1.547, 6.147, 8.169], [4.598, 3.072, 8.175], [4.62, 0.001, 8.185], [6.153, 3.258, 9.188], [0.013, 6.0, 9.255], [3.077, -0.004, 9.283], [3.067, 3.051, 9.3], [3.065, 4.599, 11.013], [3.031, 1.508, 11.117], [6.065, 4.518, 11.129], [0.338, 1.607, 11.234], [4.661, 6.126, 12.949], [3.231, 3.177, 13.291], [2.481, 0.858, 14.195], [5.561, 3.929, 14.163], [1.708, 4.7, 15.089], [0.038, 1.532, 14.978], [3.145, 1.638, 16.637], [4.795, 4.707, 16.6], [2.44, 3.982, 17.579], [5.522, 0.901, 17.536], [1.695, 0.148, 18.542], [0.085, 3.229, 18.525], [3.153, 3.244, 20.064], [4.807, 0.166, 20.043], [2.452, 0.894, 21.009], [5.508, 3.975, 21.004], [1.693, 4.725, 22.0], [0.102, 1.644, 21.994], [3.211, 1.57, 23.499], [4.752, 4.659, 23.496], [2.361, 3.9, 24.44], [5.607, 0.826, 24.444]]}, "structure_relaxed_in_r2scan": {"lattice_angstrom": [[6.157, 0.0, 0.0], [0.0, 6.157, 0.0], [-2.198, 2.911, 40.758]], "species": ["Sb", "Sb", "Sb", "Sb", "Pd", "Pd", "Pd", "Pd", "Si", "Si", "Si", "Si", "C", "C", "C", "C", "Si", "Si", "Si", "Si", "C", "C", "C", "C", "Si", "Si", "Si", "Si", "C", "C", "C", "C", "Si", "Si", "Si", "Si", "C", "C", "C", "C", "Si", "Si", "Si", "Si", "C", "C", "C", "C", "Si", "Si", "Si", "Si", "C", "C", "C", "C", "Si", "Si", "Si", "Si", "C", "C", "C", "C", "Si", "Si", "Si", "Si", "C", "C", "C", "C", "Si", "Si", "Si", "Si", "C", "C", "C", "C", "Si", "Si", "Si", "Si", "Pd", "Pd", "Pd", "Sb", "Sb", "Sb", "Pd", "Pd", "Sb", "Sb", "Sb", "Sb", "Pd", "Pd", "Sb", "Sb", "Sb", "Sb", "Pd", "Pd", "Sb", "Sb", "Sb", "Sb", "Pd", "Pd"], "cartesian_positions_angstrom": [[4.066, 3.342, -15.066], [2.123, 0.265, -15.042], [4.91, 0.046, -13.941], [1.277, 3.137, -13.923], [3.095, 4.618, -12.228], [3.054, 1.505, -12.234], [0.02, 4.68, -12.119], [6.136, 1.604, -12.123], [1.58, 4.624, -10.366], [4.576, 1.544, -10.37], [4.597, 4.612, -10.368], [1.557, 1.531, -10.37], [1.548, 6.156, -9.262], [4.607, 3.076, -9.265], [4.605, 0.002, -9.27], [1.551, 3.078, -9.273], [6.154, -0.0, -8.188], [6.158, 3.077, -8.19], [3.078, 0.001, -8.17], [3.078, 3.078, -8.172], [0.0, 1.539, -7.093], [-0.001, 4.616, -7.094], [3.078, 1.54, -7.081], [3.078, 4.618, -7.082], [4.62, 1.54, -5.996], [1.537, 4.618, -5.996], [1.538, 1.539, -5.996], [4.619, 4.617, -5.996], [1.538, -0.0, -4.901], [1.538, 3.079, -4.902], [4.619, 0.0, -4.902], [4.619, 3.078, -4.901], [3.079, 3.079, -3.81], [3.079, 0.0, -3.81], [6.157, 3.079, -3.81], [6.157, 0.0, -3.81], [3.079, 4.618, -2.721], [3.079, 1.539, -2.721], [6.157, 4.618, -2.721], [6.157, 1.539, -2.721], [4.618, 1.539, -1.633], [4.618, 4.618, -1.633], [1.539, 1.539, -1.633], [1.539, 4.618, -1.633], [4.618, 3.079, -0.544], [4.618, 0.0, -0.544], [1.539, 3.079, -0.544], [1.539, 0.0, -0.544], [0.0, 0.0, 0.544], [0.0, 3.079, 0.544], [3.079, 0.0, 0.544], [3.079, 3.079, 0.544], [0.0, 1.539, 1.633], [0.0, 4.618, 1.633], [3.079, 1.539, 1.633], [3.079, 4.618, 1.633], [1.539, 4.618, 2.721], [1.539, 1.539, 2.721], [4.618, 4.618, 2.721], [4.618, 1.539, 2.721], [1.539, 0.0, 3.81], [1.539, 3.079, 3.81], [4.618, 0.0, 3.81], [4.618, 3.079, 3.81], [3.08, 3.074, 4.904], [3.079, 0.003, 4.901], [6.156, 3.078, 4.903], [6.156, 0.001, 4.902], [3.079, 4.62, 5.994], [6.154, 1.539, 5.994], [6.154, 4.618, 6.001], [3.079, 1.535, 6.004], [1.545, 4.623, 7.084], [4.61, 4.628, 7.092], [1.53, 1.53, 7.089], [4.623, 1.531, 7.095], [1.541, 3.069, 8.172], [1.534, 6.159, 8.184], [4.603, 3.071, 8.18], [4.626, 0.01, 8.204], [6.147, 3.233, 9.21], [0.013, 6.024, 9.305], [3.07, -0.011, 9.293], [3.07, 3.08, 9.297], [3.033, 4.605, 11.039], [3.025, 1.532, 11.14], [6.108, 4.465, 11.149], [0.366, 1.641, 11.325], [4.671, 6.093, 12.849], [3.254, 3.242, 13.281], [2.487, 0.893, 14.14], [5.613, 3.938, 14.139], [1.734, 4.734, 15.077], [0.062, 1.549, 14.99], [3.181, 1.682, 16.559], [4.824, 4.691, 16.564], [2.455, 4.005, 17.552], [5.538, 0.898, 17.513], [1.731, 0.185, 18.484], [0.102, 3.229, 18.52], [3.152, 3.266, 20.003], [4.814, 0.177, 20.004], [2.47, 0.908, 20.946], [5.494, 3.982, 20.956], [1.691, 4.736, 21.933], [0.117, 1.651, 21.935], [3.292, 1.538, 23.426], [4.66, 4.615, 23.428], [2.275, 3.863, 24.362], [5.664, 0.784, 24.372]]}}], "notes_on_the_results": {"notes": ["the search could add or remove atoms at the chemical potentials given, as if from a reservoir, and the interface energy includes what that gained; had the two crystals been their only source, with pure elements left over, the same cells would give 2.04 J/m², or less if those elements reacted in turn"]}, "run_times": ["structure search with the learned potential PET-MAD, 3 runs (110 to 166 atoms): 487 to 695 s each on 16 vCPUs (AMD EPYC).", "r²SCAN relaxation in our DFT code (110 atoms): 64 s on 16 vCPUs (Intel Xeon).", "r²SCAN single point in our DFT code (110 atoms): 298 s on 16 vCPUs (Intel Xeon).", "structure search with the learned potential PET-MAD (139 atoms): 629 s on 16 vCPUs (Intel Xeon).", "r²SCAN relaxation of a contact's cell in our DFT code (139 atoms): 141 s on 16 vCPUs (Intel Xeon).", "r²SCAN single point of a contact's cell in our DFT code (139 atoms): 143 s on 16 vCPUs (Intel Xeon).", "r²SCAN single point of the bulk semiconductor in our DFT code (2 atoms): 6 s on 16 vCPUs (Intel Xeon).", "r²SCAN single points of the bulk references in our DFT code, 5 runs (1 to 12 atoms): 3 to 9 s each on 8 vCPUs (AMD EPYC, Intel Xeon).", "r²SCAN single points of the bulk references in our DFT code (2 atoms): 4 s on 16 vCPUs (AMD EPYC)."]}